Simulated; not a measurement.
{"material": "amorphous Ge₃₃S₄₇Se₂₀", "family": "selector and phase-change alloys", "design": {"base": "S", "second": "Se", "second_percent": 20, "third": "Ge", "third_percent": 33, "fourth": null, "fourth_percent": 0}, "nominal_atomic_percent": {"Ge": 33.0, "S": 47.0, "Se": 20.0}, "method": "One cell of this glass, which learned potentials quenched from the melt and DFT then relaxed. One cell's values scatter about the glass's. The melts were cooled under a load, which was chosen to bring six trial glasses near their measured densities. So fast a quench leaves more disorder than a real glass has, and the composition may really crystallise or unmix. VASP then calculated the cells in r²SCAN+rVV10 at one k-point, without spin. A cell counts as relaxed if no force is over 0.15 eV/Å. A learned potential proposes how the ions follow a strain or a field, and directions in which it slides are pinned. That can leave one cell's modulus a fifth too high. The moduli are Voigt's averages, an upper bound. Neighbours are counted within 0.4 Å of the sum of their covalent radii but not across four-membered rings, and their means are over the atoms. The mean bond length averages each kind of bond's median. The formation energy is from the elements' crystals and molecules, whose runs had their own cutoff and k-meshes, with no correction. The electrons' responses are plain r²SCAN's. The spectrum is of independent electrons on a finer mesh, with the empty bands raised by HSE06's shift. Tauc's line is fitted where α is 100,000 to 400,000 per cm. The index is at 1550 nm, from that spectrum alone. The index leaves out the defects' absorption, below the Tauc gap or under 0.25 eV in r²SCAN. A nearly gapless cell's index can be a fifth from the others'.", "check_against_measurements": {"summary": "Against measurements on chalcogenide films and glasses, this method's mean error, and its root-mean-square error in a change, were: density 3% low and 4% (32 cases, and 1 with no value); Young's modulus 14% low and 20% (32 cases); index 7% high and 11% (18 cases); dielectric constant κ 4% high and 24% (8 cases, and 2 with no value); Tauc gap 22% low and 29% (27 cases). Over amorphous materials of all sorts, they were 1% high and 2% for 50 bond lengths, and 1% high and 13% for 53 coordination numbers. Between like materials the Tauc gap did no better than predicting no change. There were too few cases to judge dielectric constant κ. No formation energy or thermal conductivity was compared.", "properties": {"density": {"bar": "met", "least_change_taken_as_resolved": "10%"}, "Young's modulus": {"bar": "missed, with an error in a change of 20%, against a bar of 13% and 44% for predicting no change", "least_change_taken_as_resolved": "22%"}, "refractive index": {"bar": "missed, with an error in a change of 11%, against a bar of 3.5% and 22% for predicting no change", "least_change_taken_as_resolved": "13%"}, "mean bond length": {"bar": "missed, with an error in a change of 2.7% among films, against a bar of 2% and 22% for predicting no change", "least_change_taken_as_resolved": "4%"}, "mean coordination number": {"bar": "missed, with an error in a change of 13% (15% among films), against a bar of 10% and 69% for predicting no change", "least_change_taken_as_resolved": "17%"}}, "failed": {"Tauc gap, between like materials": "an error in a change of 29%, against a bar of 9% and 24% for predicting no change"}}, "atoms_in_the_cell": {"Ge": 33, "S": 47, "Se": 20}, "density_g_per_cm3": 3.124, "youngs_modulus_gpa": 12.101, "mean_coordination": 2.66, "mean_bond_length_angstrom": 2.279, "formation_energy_ev_per_atom": -0.248, "bulk_modulus_gpa": 10.544, "shear_modulus_gpa": 4.623, "failures": [], "structure_from_the_learned_potential": {"cubic_cell_side_angstrom": 14.185, "positions_angstrom": {"Ge": [[13.988, 4.749, 0.685], [2.5, 6.335, 5.438], [12.418, 6.423, 11.786], [6.395, 1.499, 13.433], [11.372, 12.682, 1.939], [7.285, 6.563, 12.123], [13.693, 10.874, 8.025], [9.156, 11.671, 0.491], [5.93, 9.098, 7.481], [10.818, 4.657, 10.159], [6.679, 4.1, 0.4], [9.924, 5.464, 6.853], [1.294, 13.215, 12.101], [12.356, 9.494, 10.197], [4.312, 5.989, 7.767], [1.531, 0.37, 4.157], [11.081, 8.812, 7.017], [7.112, 12.582, 12.167], [5.618, 11.606, 9.09], [6.734, 1.022, 9.915], [7.583, 7.087, 1.536], [4.803, 8.784, 13.933], [8.456, 12.942, 3.619], [1.47, 4.186, 11.773], [0.21, 6.154, 3.171], [1.423, 1.912, 0.525], [0.528, 14.046, 6.817], [7.46, 0.031, 6.506], [0.91, 12.546, 1.542], [2.227, 10.22, 13.68], [0.195, 1.035, 10.304], [8.048, 7.943, 4.977], [9.514, 2.284, 8.092]], "S": [[7.469, 4.962, 2.264], [7.41, 10.444, 8.565], [10.51, 8.832, 9.172], [8.944, 8.118, 2.975], [2.705, 3.119, 13.319], [1.682, 5.389, 1.648], [1.271, 12.02, 7.34], [12.67, 5.888, 9.666], [4.149, 10.934, 0.291], [6.001, 8.868, 5.253], [1.641, 11.084, 11.678], [2.435, 0.861, 6.144], [10.817, 5.024, 12.372], [10.669, 12.68, 4.036], [0.661, 5.105, 5.077], [5.318, 2.391, 0.962], [5.159, 12.027, 11.213], [13.291, 13.821, 1.636], [2.931, 5.588, 10.867], [2.476, 7.208, 7.487], [10.523, 3.35, 6.439], [7.364, 12.297, 5.459], [11.122, 10.687, 0.985], [12.443, 10.412, 6.249], [9.203, 9.482, 6.074], [8.69, 7.313, 13.883], [8.174, 2.825, 13.432], [0.401, 10.591, 0.746], [0.148, 3.251, 10.284], [0.211, 5.857, 12.875], [8.162, 0.989, 3.331], [2.223, 0.137, 10.412], [5.578, 5.467, 13.306], [5.578, 8.091, 1.725], [0.433, 8.305, 3.589], [13.514, 2.637, 0.168], [2.165, 13.871, 14.183], [12.503, 5.625, 2.072], [2.647, 8.082, 13.59], [9.906, 13.797, 0.675], [9.497, 0.153, 7.415], [6.516, 13.57, 14.054], [10.75, 2.433, 9.968], [8.455, 10.898, 12.719], [13.63, 0.04, 4.879], [13.487, 0.03, 12.102], [6.031, 7.152, 8.568]], "Se": [[8.485, 13.889, 10.76], [6.755, 1.651, 4.928], [2.066, 2.252, 2.791], [4.478, 5.051, 5.594], [5.093, 1.674, 11.441], [3.974, 10.343, 7.997], [7.966, 5.665, 5.572], [0.144, 8.842, 9.07], [2.376, 12.483, 3.357], [9.056, 5.723, 9.056], [2.639, 8.065, 3.8], [11.834, 6.711, 6.236], [12.211, 8.676, 12.426], [7.534, 11.335, 2.17], [5.608, 13.923, 8.13], [12.464, 11.829, 9.822], [7.294, 2.937, 8.675], [3.938, 4.267, 9.362], [5.863, 8.59, 11.888], [13.155, 0.798, 8.298]]}}, "structure_relaxed_by_dft": {"cubic_cell_side_angstrom": 14.284, "positions_angstrom": {"Ge": [[13.993, 5.125, 0.767], [2.472, 6.438, 5.67], [12.531, 6.496, 11.847], [6.37, 1.448, 13.555], [11.581, 12.707, 1.783], [7.394, 6.463, 12.202], [13.716, 10.93, 7.996], [9.197, 11.678, 0.538], [5.942, 9.171, 7.482], [10.909, 4.71, 10.235], [6.689, 4.055, 0.405], [9.884, 5.462, 6.916], [1.471, 13.21, 12.09], [12.415, 9.566, 10.232], [4.352, 5.991, 7.966], [1.497, 0.612, 4.058], [11.084, 8.811, 7.098], [7.049, 12.558, 12.335], [5.616, 11.662, 9.157], [6.725, 0.932, 10.073], [7.633, 7.075, 1.496], [4.889, 8.721, 13.915], [8.672, 13.025, 3.696], [1.474, 4.208, 11.917], [0.312, 6.598, 3.199], [0.832, 1.833, 0.614], [0.531, 14.092, 6.722], [7.559, 14.258, 6.641], [1.109, 12.732, 1.261], [2.325, 10.258, 13.653], [0.379, 1.032, 10.284], [8.051, 7.926, 4.985], [9.562, 2.304, 8.274]], "S": [[7.539, 4.946, 2.238], [7.415, 10.542, 8.559], [10.525, 8.902, 9.255], [8.953, 8.124, 2.983], [2.406, 3.139, 13.547], [1.668, 5.637, 1.695], [1.194, 12.003, 7.211], [12.742, 5.941, 9.714], [4.336, 10.891, 0.074], [6.031, 8.937, 5.252], [1.586, 11.031, 11.66], [2.442, 0.795, 6.119], [10.882, 5.125, 12.426], [10.892, 12.805, 3.93], [0.56, 5.444, 5.122], [5.292, 2.375, 0.968], [5.127, 11.968, 11.296], [13.467, 13.926, 1.319], [2.952, 5.699, 11.075], [2.451, 7.133, 7.809], [10.4, 3.322, 6.49], [7.707, 12.328, 5.605], [11.153, 10.648, 0.959], [12.379, 10.434, 6.272], [9.153, 9.419, 6.194], [8.785, 7.322, 13.964], [8.163, 2.76, 13.507], [0.621, 10.637, 0.78], [0.361, 3.265, 10.234], [0.219, 6.021, 12.909], [8.417, 1.009, 3.578], [2.325, 14.235, 10.275], [5.63, 5.442, 13.391], [5.636, 8.084, 1.649], [0.762, 8.692, 3.762], [13.18, 3.172, 0.411], [2.543, 13.607, 14.003], [12.664, 6.371, 2.08], [2.72, 8.091, 13.588], [9.997, 13.779, 0.576], [9.553, 0.163, 7.648], [6.506, 13.621, 14.2], [10.956, 2.487, 10.025], [8.302, 10.821, 12.955], [13.712, 0.059, 4.816], [13.813, 0.098, 12.118], [6.113, 7.242, 8.586]], "Se": [[8.442, 13.827, 10.902], [6.815, 1.515, 4.999], [1.776, 2.576, 2.876], [4.387, 5.04, 5.782], [5.024, 1.523, 11.578], [3.979, 10.412, 8.028], [7.934, 5.662, 5.62], [0.046, 8.873, 9.018], [2.435, 12.865, 3.19], [9.073, 5.722, 9.143], [2.888, 8.22, 4.13], [11.816, 6.697, 6.316], [12.274, 8.771, 12.459], [7.617, 11.449, 2.295], [5.635, 14.009, 8.191], [12.583, 11.91, 9.853], [7.41, 2.959, 9.078], [4.249, 4.445, 9.791], [5.936, 8.455, 11.861], [13.366, 0.8, 8.298]]}}, "run_times": ["melt and quench on a learned NEP in LAMMPS, and an anneal on PET-MAD-S 1.6, 6 runs (100 atoms): 1,254 to 1,396 s each on 4 vCPUs (AMD EPYC).", "r²SCAN+rVV10 relaxation in VASP, 6 runs (100 atoms): 545 to 1,979 s each on 16 vCPUs (AMD EPYC, Intel Xeon).", "r²SCAN response to a field in VASP, 4 runs (100 atoms): 1,641 to 2,560 s each on 16 vCPUs (AMD EPYC, Intel Xeon).", "r²SCAN+rVV10 force constants in VASP, 4 runs (100 atoms): 718 to 1,006 s each on 16 vCPUs (AMD EPYC, Intel Xeon).", "r²SCAN+rVV10 elastic constants in VASP, 6 runs (100 atoms): 768 to 2,239 s each on 16 vCPUs (AMD EPYC, Intel Xeon).", "HSE06 levels in VASP, 4 runs (100 atoms): 157 to 212 s each on 16 vCPUs (AMD EPYC, Intel Xeon).", "r²SCAN optical spectrum in VASP, 4 runs (100 atoms): 443 to 1,132 s each on 16 vCPUs (AMD EPYC, Intel Xeon)."]}